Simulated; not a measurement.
{"formula": "ZrPt", "space_group": "Cmcm", "property": "relaxed structure and ground state", "method": {"name": "r²SCAN", "program": "dft", "spin_orbit_shift_from": {"band gap": "r²SCAN+SOC", "formation energy": "r²SCAN+SOC"}, "in_general": "The crystal is relaxed with density functional theory in a plane-wave PAW code, using r²SCAN, a meta-GGA functional, with spin. DFT starts from a learned potential's guess (PET-MAD or PET-OMat) where that lies near the starting structure, and from the starting structure too where the guess goes far. A few collinear magnetic orders are tried wherever a moment survives, and the relaxation keeps the starting symmetry unless such an order lowers it. All this is at 0 K, for perfectly ordered crystals, without zero-point energy, spin–orbit coupling, a Hubbard U or long-range dispersion forces."}, "values": {"volume_Å3_per_atom": 19.14, "density_g_per_cm3": 12.42, "formation_energy_eV_per_atom": -1.207, "cohesive_energy_eV_per_atom": 6.89, "band_gap_eV": 0.0, "formation_energy_with_spin_orbit_eV_per_atom": -1.199, "band_gap_with_spin_orbit_eV": 0.0, "magnetic_order": "none"}, "structure": {"cell": {"a": 3.441, "b": 10.397, "c": 4.28}, "sites": [["Zr", "4c", 0, 0.1411, 0.25], ["Pt", "4c", 0, 0.4077, 0.25]], "relaxed_in": "r²SCAN", "starting_structure": "a calculated one from the Materials Project", "before_relaxation": {"space_group": "Cmcm", "cell": {"a": 3.433, "b": 10.407, "c": 4.282}, "sites": [["Zr", "4c", 0, 0.1413, 0.25], ["Pt", "4c", 0, 0.4077, 0.25]]}}, "notes_on_the_results": {"notes": ["Relaxed ZrPt: space group Cmcm, 4 atoms in the primitive cell, 19.14 Å³ per atom, 12.42 g/cm³", "Neighbours: Zr has 7 Pt (1 at 2.77, 4 at 2.79 and 2 at 2.98 Å) and 8 Zr (2 at 3.44, 4 at 3.56 and 2 at 3.63 Å). Pt has 7 Zr (1 at 2.77, 4 at 2.79 and 2 at 2.98 Å) and 2 Pt at 2.87 Å.", "Formation energy: −1.207 eV per atom, from ω-Zr (space group P6/mmm, lower in r²SCAN than its usual form) and fcc Pt (space group Fm-3m).", "Cohesive energy: 6.89 eV per atom, from free atoms. The elements' own are Zr 5.69, Pt 5.68. The calculated values leave out spin–orbit coupling, which lowers the cohesive energy of this crystal by 0.32 eV per atom, to 6.57. That estimate combines the change in its formation energy with those in the elements' own cohesive energies.", "Magnetism: no moments. No lower state came from starting with parallel spins.", "Band gap (r²SCAN): none, so it is a metal. The density of states at the Fermi level, averaged over about 0.1 eV, is 0.38 per eV per atom.", "In r²SCAN it is a metal with spin–orbit coupling and without it. The coupling hardly changes the density of states at the Fermi level.", "In r²SCAN the coupling raises the formation energy by 0.008 eV per atom, to −1.199."]}, "run_times": {"this_calculation": ["r²SCAN single point, 4 runs (4 atoms): from 4 s (420 k-points, light settings) to 7 s (144 k-points, spin-polarised) on 4 vCPUs (AMD EPYC), summing to 21 s.", "r²SCAN relaxation (4 atoms, 480 k-points, 5 steps): 11 s on 4 vCPUs (AMD EPYC).", "r²SCAN relaxation (4 atoms, 3,000 k-points, 8 steps): 20 s on 16 vCPUs (AMD EPYC).", "r²SCAN single point with band energies (4 atoms, 576 k-points, bands at 446 k-points): 20 s on 4 vCPUs (AMD EPYC).", "r²SCAN single point with density of states (4 atoms, 1,944 k-points): 19 s on 4 vCPUs (AMD EPYC).", "r²SCAN+SOC single point with density of states (4 atoms, 1,944 k-points): 20 s on 16 vCPUs (AMD EPYC).", "Together these used 15 vCPU-minutes."]}}